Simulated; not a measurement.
{"formula": "SrYCuS3", "space_group": "Cmcm", "property": "infrared spectrum", "method": {"name": "r²SCAN, from the harmonic vibrations at Γ and the Born charges", "program": "dft", "known_error": "In our tests of r²SCAN on 200 measured infrared and Raman lines of 41 crystals, half of the frequencies were within 1.6% and nine in ten within 7%, soft ones worst, but no intensity was compared with a measurement."}, "notes": ["By symmetry, the optical modes are 5Ag + 4B1g + B2g + 5B3g, seen in Raman spectra alone; 6B1u + 6B2u + 4B3u, seen in infrared spectra alone; and 2Au, seen in neither.", "Only a few kinds of bond are examined in naming a mode's motion, so it may also stretch others.", "The lines are at their harmonic, transverse frequencies. Stability away from Γ wasn't calculated. Intensities are areas, averaged over directions and for a mole of the formula as it's written. A relative one has the largest as 100, and is null where symmetry forbids the line. Brackets give the direction of the field that is absorbed. Only the main shares of the kinetic energy are given.", "The remaining notes are on the crystal's structure and ground state.", "r²SCAN puts Cu's and Ag's filled d levels too high, so such a compound's gap is typically 0.6 to 1.1 eV too narrow, and can close."], "structure": {"cell": {"a": 3.935, "b": 13.002, "c": 10.223}, "sites": [["Sr", "4c", 0, 0.2515, 0.25], ["Y", "4a", 0, 0, 0], ["Cu", "4c", 0, 0.5276, 0.25], ["S", "4c", 0, 0.9245, 0.25], ["S", "8f", 0, 0.3638, 0.5701]], "relaxed_in": "r²SCAN", "starting_structure": "a calculated one from the Alexandria database"}, "values": {"infrared_active_lines": 16, "strongest_line_cm-1": 206, "its_intensity_km_per_mol": 808, "total_intensity_km_per_mol": 2215, "highest_polar_longitudinal_frequency_cm-1": 321, "lines": [{"frequency_cm-1": 61, "symmetry": "B1u (∥ c)", "relative_intensity": 4, "raman_active": false, "kinetic_energy": "Sr 50%, Y 25%, S 16%"}, {"frequency_cm-1": 74, "symmetry": "B1g", "relative_intensity": null, "raman_active": true, "kinetic_energy": "Cu 55%, Sr 34%"}, {"frequency_cm-1": 77, "symmetry": "B3g", "relative_intensity": null, "raman_active": true, "kinetic_energy": "Sr 84%"}, {"frequency_cm-1": 79, "symmetry": "Ag", "relative_intensity": null, "raman_active": true, "kinetic_energy": "Cu 49%, Sr 34%, S 16%"}, {"frequency_cm-1": 86, "symmetry": "Au", "relative_intensity": null, "raman_active": false, "kinetic_energy": "Y 74%, S 26%"}, {"frequency_cm-1": 93, "symmetry": "B3u (∥ a)", "relative_intensity": 0, "raman_active": false, "kinetic_energy": "Cu 73%, Y 15%"}, {"frequency_cm-1": 101, "symmetry": "B1g", "relative_intensity": null, "raman_active": true, "kinetic_energy": "Sr 60%, Cu 39%"}, {"frequency_cm-1": 110, "symmetry": "B3u (∥ a)", "relative_intensity": 0, "raman_active": false, "kinetic_energy": "Sr 64%, Y 31%"}, {"frequency_cm-1": 113, "symmetry": "B2u (∥ b)", "relative_intensity": 5, "raman_active": false, "kinetic_energy": "Cu 63%, Y 16%"}, {"frequency_cm-1": 115, "symmetry": "B3g", "relative_intensity": null, "raman_active": true, "kinetic_energy": "Cu 77%"}, {"frequency_cm-1": 116, "symmetry": "B1u (∥ c)", "relative_intensity": 9, "raman_active": false, "kinetic_energy": "Y 46%, Cu 20%, S 19%"}, {"frequency_cm-1": 126, "symmetry": "Ag", "relative_intensity": null, "raman_active": true, "kinetic_energy": "Sr 63%, Cu 33%"}, {"frequency_cm-1": 133, "symmetry": "B1u (∥ c)", "relative_intensity": 0, "raman_active": false, "kinetic_energy": "Y 43%, Cu 27%, S 22%"}, {"frequency_cm-1": 144, "symmetry": "B2u (∥ b)", "relative_intensity": 18, "raman_active": false, "kinetic_energy": "Sr 61%, Y 24%"}, {"frequency_cm-1": 171, "symmetry": "B2u (∥ b)", "relative_intensity": 0, "raman_active": false, "kinetic_energy": "Y 80%, S 18%"}, {"frequency_cm-1": 204, "symmetry": "Au", "relative_intensity": null, "raman_active": false, "kinetic_energy": "S 74%, Y 26%"}, {"frequency_cm-1": 206, "symmetry": "B3u (∥ a)", "relative_intensity": 100, "raman_active": false, "kinetic_energy": "S 67%, Y 26%"}, {"frequency_cm-1": 213, "symmetry": "B1u (∥ c)", "relative_intensity": 70, "raman_active": false, "kinetic_energy": "S 62%, Y 23%"}, {"frequency_cm-1": 216, "symmetry": "B2g", "relative_intensity": null, "raman_active": true, "kinetic_energy": "S 100%"}, {"frequency_cm-1": 216, "symmetry": "B1g", "relative_intensity": null, "raman_active": true, "kinetic_energy": "S 93%"}, {"frequency_cm-1": 231, "symmetry": "B3g", "relative_intensity": null, "raman_active": true, "kinetic_energy": "S 89%"}, {"frequency_cm-1": 234, "symmetry": "Ag", "relative_intensity": null, "raman_active": true, "kinetic_energy": "S 82%, Cu 16%", "motion": "stretches Cu–S"}, {"frequency_cm-1": 236, "symmetry": "B1g", "relative_intensity": null, "raman_active": true, "kinetic_energy": "S 94%", "motion": "stretches Cu–S"}, {"frequency_cm-1": 238, "symmetry": "B3u (∥ a)", "relative_intensity": 1, "raman_active": false, "kinetic_energy": "S 93%", "motion": "stretches Cu–S"}, {"frequency_cm-1": 250, "symmetry": "B2u (∥ b)", "relative_intensity": 40, "raman_active": false, "kinetic_energy": "S 63%, Y 26%"}, {"frequency_cm-1": 250, "symmetry": "B1u (∥ c)", "relative_intensity": 2, "raman_active": false, "kinetic_energy": "S 67%, Y 27%"}, {"frequency_cm-1": 267, "symmetry": "Ag", "relative_intensity": null, "raman_active": true, "kinetic_energy": "S 98%"}, {"frequency_cm-1": 272, "symmetry": "B3g", "relative_intensity": null, "raman_active": true, "kinetic_energy": "S 88%", "motion": "stretches Cu–S"}, {"frequency_cm-1": 274, "symmetry": "B2u (∥ b)", "relative_intensity": 2, "raman_active": false, "kinetic_energy": "S 93%"}, {"frequency_cm-1": 275, "symmetry": "B1u (∥ c)", "relative_intensity": 16, "raman_active": false, "kinetic_energy": "S 86%"}, {"frequency_cm-1": 286, "symmetry": "B2u (∥ b)", "relative_intensity": 5, "raman_active": false, "kinetic_energy": "S 74%, Y 23%"}, {"frequency_cm-1": 297, "symmetry": "Ag", "relative_intensity": null, "raman_active": true, "kinetic_energy": "S 99%"}, {"frequency_cm-1": 303, "symmetry": "B3g", "relative_intensity": null, "raman_active": true, "kinetic_energy": "S 99%"}]}, "ground_state": {"method": "r²SCAN", "program": "dft", "energy_above_hull_meV_per_atom": 0, "magnetic_order": "none"}, "notes_on_the_results": {"notes": ["The Born charges, as means over directions and each element's atoms, are 2.78 for Sr, 3.72 for Y, 0.31 for Cu and −2.27 for S. A line's dipole needn't follow from the mean Born charges, since their principal values run from 2.27 to 4.58 for Y and from −2.89 to −1.76 for S."]}, "run_times": {"this_property": ["r²SCAN DFPT Γ-point phonons, permittivity and Born charges with their ground state (12 atoms, 81 k-points, further k-points of its own for the field's response): 71 s on 16 vCPUs (AMD EPYC)."]}}